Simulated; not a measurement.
{"formula": "Ti(PO4)F", "space_group": "C2/c", "property": "band gap under pressure", "method": {"name": "r²SCAN, from cells of slightly less and more volume with the shape and atoms relaxed, at 0 K", "program": "dft", "known_error": "In our tests of r²SCAN on nine mostly stiff crystals without moments, the gap's dE/d ln V was on average 1.0 eV from the measured one and its dE/dP 7 meV per GPa, though a soft crystal's error per GPa can be many times that."}, "notes": ["The remaining notes are on the crystal's structure and ground state.", "In a wide-gap oxide of Ti, V, Nb, Ta, Mo or W, the gap in r²SCAN is typically 0 to 15% below the measured edge of absorption, by our tests."], "caution": "Some of these results are doubtful; see the notes after them.", "structure": {"cell": {"a": 7.334, "b": 7.122, "c": 7.317, "beta": 118.73}, "sites": [["Ti", "4c", 0.25, 0.25, 0], ["P", "4e", 0, 0.1286, 0.25], ["O", "8f", 0.1034, 0.2539, 0.1567], ["O", "8f", 0.1644, 0.0027, 0.4199], ["F", "4e", 0, 0.6684, 0.25]], "relaxed_in": "r²SCAN", "starting_structure": "a calculated one from the Materials Project"}, "values": {"gap_slope_with_pressure_meV_per_GPa": null, "gap_slope_with_log_volume_eV": null, "least_direct_gap_slope_with_log_volume_eV": null, "hydrostatic_bulk_modulus_GPa": 52.5}, "ground_state": {"method": "r²SCAN", "program": "dft", "energy_above_hull_meV_per_atom": 0, "band_gap_eV": 3.02, "magnetic_order": "none"}, "notes_on_the_results": {"notes": ["With 2% less and more volume (steps of 0.02 in ln V), and the shape and atoms relaxed, the pressure changes by +1.13 and −0.97 GPa, which is a bulk modulus of 52.5 GPa. Each 1% of volume changes a by −0.08%, b by 0.80% and c by 0.23%, and the angles too.", "The r²SCAN gap changes by +54 meV when squeezed and by −62 meV when stretched. Those make no single slope. The squeezed side alone gives a dE/d ln V of −2.69 eV and the stretched side −3.12, and neither counts as a result.", "The least direct gap changes by +53 meV when squeezed and by −62 meV when stretched. Those make no single slope. The squeezed side alone gives a dE/d ln V of −2.67 eV and the stretched side −3.08, and neither counts as a result.", "The remaining notes are on the crystal's structure and ground state.", "The crystal's relaxation began in space group P-1 with 14 atoms in the primitive cell, and ended within 0.03 Å of the higher symmetry of space group C2/c."]}, "run_times": {"this_property": ["r²SCAN relaxation in a fixed cell, 11 runs (14 atoms, 240 k-points): from 13 s (1 step) to 26 s (6 steps) on 16 vCPUs (AMD EPYC), summing to 3.4 min.", "r²SCAN single point with band energies, 3 runs (14 atoms, 72 k-points, bands at 107 k-points): 7 to 8 s each on 16 vCPUs (AMD EPYC), summing to 22 s.", "Together these used 60 vCPU-minutes."]}}